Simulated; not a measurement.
{"material": "amorphous Si₉₄Al₆ oxynitride with 88% N", "family": "silicate glasses and oxynitrides", "design": {"base": "Si", "second": "Al", "second_percent": 6, "third": null, "third_percent": 0, "fourth": null, "fourth_percent": 0, "nitrogen": 88}, "nominal_atomic_percent": {"Al": 2.53, "N": 50.84, "O": 6.93, "Si": 39.7}, "method": "One cell of this glass, which learned potentials quenched from the melt and DFT then relaxed. One cell's values scatter about the glass's. Springs kept the hot anions from pairing. So fast a quench leaves more disorder than a real glass has, and the composition may really crystallise or unmix. VASP then calculated the cells in r²SCAN+rVV10 at one k-point, without spin. A cell counts as relaxed if no force is over 0.15 eV/Å. A learned potential proposes how the ions follow a strain or a field, and directions in which it slides are pinned. That can leave one cell's modulus a fifth too high. The moduli are Voigt's averages, an upper bound. Neighbours are counted within 1.32 times the cation's usual distance to its three nearest anions, and their means are over the cations. The mean bond length averages each kind of bond's median. The formation energy is from the elements' crystals and molecules, whose runs had their own cutoff and k-meshes, with no correction. The electrons' responses are plain r²SCAN's. The spectrum is of independent electrons on a finer mesh, with the empty bands raised by HSE06's shift. Tauc's line is fitted where α is 30,000 to 200,000 per cm, and no gap is given where it ends well below the cells' lowest transitions. The index is at 633 nm, from ε∞ in a finite field, with that spectrum's dispersion.", "check_against_measurements": {"summary": "Against measurements on dense films and bulk glasses of oxides and oxynitrides, this method's mean error, and its root-mean-square error in a change, were: density 1% low and 5% (45 cases); Young's modulus 18% low and 21% (29 cases); index 1% high and 3% (34 cases); dielectric constant κ 3% low and 37% (76 cases); Tauc gap 13% low and 23% (31 cases, and 1 with no value). Over amorphous materials of all sorts, they were 1% high and 2% for 50 bond lengths, and 1% high and 13% for 53 coordination numbers. No formation energy or thermal conductivity was compared.", "properties": {"density": {"bar": "met", "least_change_taken_as_resolved": "12%"}, "Young's modulus": {"bar": "missed, with an error in a change of 21% (23% among films), against a bar of 11% and 64% for predicting no change", "least_change_taken_as_resolved": "26%"}, "refractive index": {"bar": "missed, with an error in a change of 4.1% among films, against a bar of 3.5% and 19% for predicting no change", "least_change_taken_as_resolved": "7%"}, "dielectric constant κ": {"bar": "missed, with an error in a change of 37% (45% among films), against a bar of 15% and 90% for predicting no change", "least_change_taken_as_resolved": "57%"}, "Tauc gap": {"bar": "missed, with an error in a change of 23%, against a bar of 9% and 39% for predicting no change", "least_change_taken_as_resolved": "26%"}, "mean bond length": {"bar": "missed, with an error in a change of 2.7% among films, against a bar of 2% and 22% for predicting no change", "least_change_taken_as_resolved": "4%"}, "mean coordination number": {"bar": "missed, with an error in a change of 13% (15% among films), against a bar of 10% and 69% for predicting no change", "least_change_taken_as_resolved": "17%"}}}, "atoms_in_the_cell": {"Al": 3, "N": 49, "O": 7, "Si": 38}, "density_g_per_cm3": 2.918, "youngs_modulus_gpa": 229.231, "mean_coordination": 4.0, "mean_bond_length_angstrom": 1.739, "formation_energy_ev_per_atom": -1.278, "static_dielectric_constant": 7.393, "refractive_index": 1.955, "tauc_gap_ev": 4.858, "bulk_modulus_gpa": 153.915, "shear_modulus_gpa": 91.562, "electronic_dielectric_constant": 3.724, "hse06_gap_between_levels_at_gamma_ev": 4.388, "failures": [], "structure_from_the_learned_potential": {"cubic_cell_side_angstrom": 10.358, "positions_angstrom": {"Al": [[0.102, 7.464, 5.572], [0.622, 2.167, 7.664], [8.314, 1.441, 7.913]], "N": [[10.226, 9.446, 1.558], [9.973, 0.771, 6.743], [3.675, 7.67, 5.636], [9.754, 7.96, 3.976], [0.549, 9.299, 8.866], [9.022, 8.212, 6.979], [1.174, 6.017, 5.426], [4.029, 2.346, 3.354], [8.62, 1.485, 1.457], [5.73, 8.787, 10.042], [6.268, 3.693, 4.812], [8.477, 2.17, 4.552], [0.927, 7.422, 0.097], [6.631, 6.297, 0.828], [3.909, 6.88, 1.919], [3.618, 5.041, 4.335], [3.151, 2.448, 0.479], [0.316, 3.115, 0.948], [7.696, 3.211, 10.311], [5.881, 6.241, 6.352], [10.207, 0.277, 3.679], [6.728, 8.288, 4.786], [5.832, 1.981, 1.185], [2.404, 2.263, 8.162], [10.219, 4.116, 3.721], [1.05, 3.341, 6.237], [4.504, 5.802, 9.34], [7.718, 9.414, 2.711], [1.174, 8.891, 6.112], [1.687, 4.85, 9.673], [6.877, 1.844, 6.795], [7.745, 4.018, 2.533], [1.941, 4.677, 1.99], [8.646, 4.85, 5.488], [6.075, 9.074, 7.112], [8.576, 8.203, 9.909], [4.588, 4.491, 1.717], [4.32, 0.279, 9.164], [9.689, 2.115, 8.897], [7.112, 0.686, 9.117], [9.612, 5.533, 1.158], [5.087, 2.697, 8.908], [5.982, 0.829, 4.367], [4.226, 2.797, 6.126], [7.058, 6.792, 8.625], [6.531, 4.296, 7.556], [2.111, 8.65, 3.489], [3.201, 4.971, 7.077], [4.681, 9.537, 3.137]], "O": [[3.272, 8.325, 9.17], [3.268, 0.136, 5.146], [8.199, 10.173, 5.42], [3.178, 9.413, 1.09], [7.783, 6.488, 3.05], [9.731, 6.024, 8.697], [1.892, 6.82, 8.036]], "Si": [[9.321, 2.476, 0.11], [6.308, 9.693, 3.633], [8.13, 7.944, 3.571], [2.585, 8.991, 5.172], [0.256, 4.571, 5.344], [2.904, 5.971, 5.665], [1.718, 8.041, 9.07], [2.709, 3.312, 6.839], [0.096, 9.536, 7.234], [9.076, 0.141, 2.298], [5.896, 9.952, 8.686], [0.26, 4.4, 2.134], [3.488, 8.499, 2.413], [4.305, 0.725, 3.998], [6.95, 7.624, 10.132], [4.523, 3.553, 4.596], [3.633, 1.851, 9.25], [10.121, 8.702, 0.061], [6.967, 4.872, 5.983], [7.375, 2.667, 1.571], [5.834, 5.753, 8.092], [5.611, 2.885, 7.307], [4.096, 9.286, 10.139], [0.469, 9.069, 3.172], [4.394, 2.767, 1.675], [6.883, 2.037, 5.14], [7.557, 8.972, 6.238], [7.94, 5.548, 1.719], [4.948, 5.88, 0.756], [5.38, 7.792, 5.955], [1.904, 3.637, 0.545], [6.414, 2.107, 9.851], [9.439, 0.848, 5.062], [8.663, 7.223, 8.444], [8.572, 3.818, 4.047], [2.86, 5.594, 8.623], [3.365, 5.348, 2.628], [0.269, 5.881, 10.104]]}}, "structure_relaxed_by_dft": {"cubic_cell_side_angstrom": 10.347, "positions_angstrom": {"Al": [[0.106, 7.462, 5.569], [0.617, 2.162, 7.659], [8.296, 1.441, 7.895]], "N": [[10.222, 9.439, 1.554], [9.959, 0.776, 6.735], [3.673, 7.66, 5.637], [9.751, 7.951, 3.977], [0.556, 9.299, 8.856], [9.022, 8.205, 6.962], [1.174, 6.015, 5.429], [4.01, 2.345, 3.351], [8.614, 1.492, 1.452], [5.728, 8.78, 10.036], [6.259, 3.692, 4.809], [8.469, 2.169, 4.534], [0.925, 7.409, 0.091], [6.625, 6.283, 0.827], [3.908, 6.873, 1.927], [3.612, 5.034, 4.336], [3.143, 2.436, 0.478], [0.31, 3.12, 0.947], [7.684, 3.218, 10.306], [5.889, 6.237, 6.342], [10.203, 0.281, 3.675], [6.722, 8.284, 4.768], [5.82, 1.979, 1.191], [2.394, 2.249, 8.149], [10.211, 4.123, 3.724], [1.038, 3.34, 6.244], [4.501, 5.794, 9.329], [7.714, 9.406, 2.697], [1.177, 8.891, 6.106], [1.689, 4.842, 9.663], [6.866, 1.834, 6.777], [7.729, 4.014, 2.535], [1.943, 4.663, 1.992], [8.638, 4.831, 5.495], [6.07, 9.067, 7.094], [8.572, 8.193, 9.894], [4.575, 4.481, 1.712], [4.306, 0.27, 9.151], [9.673, 2.106, 8.886], [7.094, 0.697, 9.103], [9.601, 5.526, 1.158], [5.071, 2.686, 8.896], [5.978, 0.834, 4.34], [4.214, 2.787, 6.119], [7.05, 6.781, 8.617], [6.518, 4.279, 7.552], [2.113, 8.64, 3.491], [3.204, 4.959, 7.072], [4.673, 9.526, 3.141]], "O": [[3.275, 8.301, 9.163], [3.268, 0.14, 5.147], [8.184, 10.174, 5.407], [3.173, 9.405, 1.09], [7.783, 6.48, 3.051], [9.714, 6.007, 8.687], [1.889, 6.81, 8.019]], "Si": [[9.308, 2.482, 0.104], [6.305, 9.683, 3.619], [8.133, 7.94, 3.556], [2.587, 8.98, 5.172], [0.25, 4.575, 5.348], [2.903, 5.966, 5.667], [1.718, 8.03, 9.056], [2.697, 3.302, 6.83], [0.105, 9.536, 7.225], [9.072, 0.15, 2.291], [5.884, 9.946, 8.672], [0.263, 4.398, 2.138], [3.483, 8.492, 2.415], [4.298, 0.73, 3.993], [6.945, 7.613, 10.123], [4.512, 3.545, 4.59], [3.621, 1.842, 9.239], [10.117, 8.694, 0.057], [6.954, 4.862, 5.982], [7.363, 2.665, 1.577], [5.829, 5.738, 8.089], [5.596, 2.87, 7.296], [4.094, 9.272, 10.129], [0.474, 9.064, 3.17], [4.379, 2.758, 1.675], [6.878, 2.032, 5.126], [7.555, 8.963, 6.217], [7.933, 5.538, 1.716], [4.941, 5.872, 0.756], [5.379, 7.779, 5.948], [1.9, 3.627, 0.543], [6.397, 2.111, 9.847], [9.431, 0.856, 5.053], [8.653, 7.212, 8.429], [8.564, 3.817, 4.039], [2.858, 5.583, 8.615], [3.363, 5.34, 2.63], [0.27, 5.868, 10.092]]}}, "run_times": ["melt and quench on the learned potential PET-MAD-S 1.6 (with VASP's single points, to correct its pressure), 6 runs (97 to 104 atoms): 4,388 to 7,732 s each on 4 vCPUs (AMD EPYC, Intel Xeon).", "r²SCAN+rVV10 relaxation in VASP, 6 runs (97 to 104 atoms): 171 to 304 s each on 16 vCPUs (AMD EPYC, Intel Xeon).", "r²SCAN response to a field in VASP, 4 runs (97 to 104 atoms): 530 to 992 s each on 16 vCPUs (AMD EPYC, Intel Xeon).", "r²SCAN+rVV10 force constants in VASP, 4 runs (97 to 104 atoms): 451 to 719 s each on 16 vCPUs (AMD EPYC, Intel Xeon).", "r²SCAN+rVV10 elastic constants in VASP, 6 runs (97 to 104 atoms): 397 to 740 s each on 16 vCPUs (AMD EPYC, Intel Xeon).", "HSE06 levels in VASP, 4 runs (97 to 104 atoms): 68 to 169 s each on 16 vCPUs (AMD EPYC, Intel Xeon).", "r²SCAN optical spectrum in VASP, 4 runs (97 to 104 atoms): 245 to 1,041 s each on 16 vCPUs (AMD EPYC)."]}